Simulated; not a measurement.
{"formula": "C5H11Cl2O3V", "space_group": "P-1", "property": "Bader charges", "method": {"name": "r²SCAN+rVV10, with Bader's analysis of the density", "program": "our DFT code", "known_error": "In our tests on over 100 crystals, our DFT code's and VASP's mean charges of an element differed by 0.01 e in the median, and by about 0.3 e at most, in perchlorates, where our DFT code's match a calculation with all the electrons."}, "notes": ["Sites are numbered by element in the order of the structure's list, and are given only where an element's atoms differ by 0.05 e or more.", "A Bader charge is not an oxidation state: in a salt it's usually smaller, and in an alloy it also counts how the atoms share the space.", "Our own script averages the atoms' charges, and gives any maximum of the density on a bond between two like atoms of a non-metal or metalloid to those atoms.", "The remaining notes are on the crystal's structure and ground state.", "In a crystal of molecules, the gap in r²SCAN+rVV10 was typically 35 to 45% narrower than by G₀W₀ in our tests."], "values": {"mean_charges_e": {"V": 2.15, "H": 0.05, "C": 0.27, "O": -0.95, "Cl": -0.57}, "charges_of_unlike_sites_e": {"H1": 0.02, "H2": 0.04, "H3": 0.06, "H4": 0.04, "H5": 0.09, "H6": 0.02, "H7": 0.05, "H8": 0.07, "H9": 0.04, "H10": 0.03, "H11": 0.02, "C1": 0.47, "C2": -0.03, "C3": 0.45, "C4": 0.46, "C5": -0.03, "O1": -0.98, "O2": -1.14, "O3": -0.72}, "mean_basin_volumes_Å3": {"V": 7.3, "H": 6.2, "C": 8.2, "O": 13.8, "Cl": 28.5}}, "structure": {"cell": {"a": 7.136, "b": 7.189, "c": 9.265, "alpha": 102.52, "beta": 96.58, "gamma": 109.13}, "sites": [["V", "2i", 0.1065, 0.2598, 0.1441], ["H", "2i", 0.1145, 0.7217, 0.4931], ["H", "2i", 0.1124, 0.0444, 0.6607], ["H", "2i", 0.145, 0.4726, 0.6789], ["H", "2i", 0.2559, 0.9433, 0.444], ["H", "2i", 0.2489, 0.4724, 0.8635], ["H", "2i", 0.3826, 0.8176, 0.539], ["H", "2i", 0.3931, 0.8409, 0.9457], ["H", "2i", 0.437, 0.7852, 0.7591], ["H", "2i", 0.4238, 0.267, 0.8547], ["H", "2i", 0.4562, 0.2828, 0.6706], ["H", "2i", 0.4337, 0.8609, 0.2414], ["C", "2i", 0.1816, 0.5535, 0.7993], ["C", "2i", 0.2493, 0.8606, 0.5303], ["C", "2i", 0.2416, 0.9963, 0.6776], ["C", "2i", 0.3204, 0.7739, 0.8267], ["C", "2i", 0.4333, 0.1818, 0.7449], ["O", "2i", 0.0038, 0.4528, 0.1564], ["O", "2i", 0.1915, 0.8796, 0.7881], ["O", "2i", 0.3019, 0.3528, 0.0808], ["Cl", "2i", 0.1041, 0.9157, 0.1103], ["Cl", "2i", 0.2519, 0.3232, 0.3868]], "relaxed_in": "r²SCAN+rVV10", "starting_structure": "a measured one from the Crystallography Open Database"}, "ground_state": {"method": "r²SCAN+rVV10", "program": "our DFT code", "energy_above_hull_meV_per_atom": 148, "magnetic_order": "none"}, "notes_on_the_results": {"notes": ["The remaining notes are on the crystal's structure and ground state.", "Its volume ends 6% smaller than in the measured structure from which it began. The calculation leaves out thermal and zero-point expansion."]}, "run_times": {"this_property": ["Our DFT code, r²SCAN+rVV10 single point with Bader charges (44 atoms, 100 k-points): 30 s on 16 vCPUs (Intel Xeon)."]}}